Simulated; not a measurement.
{"formula": "Ta4AuGaC2", "space_group": "P-6m2", "property": "electric field gradients and quadrupole couplings", "method": {"name": "r²SCAN", "program": "dft", "known_error": "These runs use's own PAW data, which differ from the ground state's."}, "notes": ["The gradients are for atoms at rest. Vzz is the tensor's principal value of largest size. A coupling is the size of eQVzz/h, for the isotope's tabulated quadrupole moment Q (Stone, IAEA, INDC(NDS)-0833, 2021). A site's number counts its element's sites in the structure's order.", "Spin–orbit coupling is left out, which can move the gradients at and beside Ta and Au. In our tests it moved some heavy elements' by next to nothing, and Bi's in Bi₂Se₃ by over half."], "caution": "Some of these results are doubtful; see the notes after them.", "values": {"sites": {"Ta1": {"Vzz_1e21_V_per_m2": 5.99, "asymmetry": 0.0, "isotope": "181Ta", "quadrupole_coupling_size_MHz": 459, "highest_NQR_line_MHz": 98.4}, "Ta2": {"Vzz_1e21_V_per_m2": 7.33, "asymmetry": 0.0, "isotope": "181Ta", "quadrupole_coupling_size_MHz": 562, "highest_NQR_line_MHz": 120}, "Au": {"Vzz_1e21_V_per_m2": -39.0, "asymmetry": 0.0, "Vzz_axis": "along c", "isotope": "197Au", "quadrupole_coupling_size_MHz": 516, "highest_NQR_line_MHz": 258}, "Ga": {"Vzz_1e21_V_per_m2": -14.3, "asymmetry": 0.0, "isotope": "69Ga", "quadrupole_coupling_size_MHz": 59.3, "highest_NQR_line_MHz": 29.6}, "C": {"Vzz_1e21_V_per_m2": 0.07, "asymmetry": 0.0}}}, "structure": {"cell": {"a": 3.135, "c": 13.602}, "sites": [["Ta", "2g", 0, 0, 0.3416], ["Ta", "2h", "1/3", "2/3", 0.1647], ["Au", "1a", 0, 0, 0], ["Ga", "1d", "1/3", "2/3", 0.5], ["C", "2i", "2/3", "1/3", 0.2517]], "relaxed_in": "r²SCAN", "starting_structure": "a calculated one from the Open Quantum Materials Database"}, "ground_state": {"method": "r²SCAN", "program": "dft", "energy_above_hull_meV_per_atom": 37, "magnetic_order": "none"}, "notes_on_the_results": {"notes": ["By Löwdin's projections in the DFT code, Au's d orbitals hold 9.52 electrons, and dxy + dx²−y² − (dxz + dyz)/2 − dz² is +0.09, with z along the axis of Vzz. These counts move charge from anions to cations, so they compare only between sites with like neighbours, and to about 0.03 electron. A positive imbalance makes Vzz more positive, but uneven p orbitals, which aren't counted, often outweigh it.", "The gradient at Au is less sure than the known error says. Those of linear gold(I) were 11 to 38% too small, and those of square-planar gold(III) up to 1.9 mm/s off, most of all where the measured one is near zero.", "At Ta1, Ta2, Ga and C, a coarser mesh of k-points may change the gradient by up to a quarter, or by 0.04 × 10²¹ V/m² where it is small."]}, "run_times": {"this_property": ["r²SCAN single point with electric field gradients (8 atoms, 4,056 k-points): 3.2 min on 4 vCPUs (Intel Xeon).", "r²SCAN single point with electric field gradients on a coarser k-mesh as a check (8 atoms, 2,000 k-points): 29 s on 4 vCPUs (Intel Xeon).", "r²SCAN single point (8 atoms, 1,024 k-points): 26 s on 4 vCPUs (AMD EPYC).", "Together these used 16 vCPU-minutes."]}}